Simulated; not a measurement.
{"formula": "BiCu3S3", "space_group": "P2_12_12_1", "property": "point defect", "of": {"defect": "interstitial S"}, "method": {"name": "DD-RSH-CAM supercell at one k-point, with the atoms held where r²SCAN left them after a search in PBEsol, and corrected for its size", "program": "VASP 6.6.1, with our DFT code for the band gap and the permittivities, and pydefect 0.10.1 for the correction"}, "notes": ["Charges from 0 to −2 were calculated, in a supercell of 56 atoms whose images lie 10.2 Å apart. There, at one mean-value k-point, away from Γ, VASP relaxed nine defect structures with PBEsol, and then, with r²SCAN, the best at each charge that the defect held. A relaxation stops, often at its first step in the second functional, once it is predicted to gain under 4 meV more in the first or 8 meV in the second, and that gain is counted. One that runs out of steps may have up to 50 meV left. The size correction (after Kumagai and Oba) uses a static permittivity of 12.9 to 15.9 by axis.", "Only its likeliest places were calculated, so a lower one may have been missed. Only the nearest neighbours are listed, so longer bonds may be left out.", "The remaining notes are on the crystal's structure and ground state.", "r²SCAN puts Cu's and Ag's filled d levels too high, so such a compound's gap is typically 0.6 to 1.1 eV too narrow, and can close.", "With spin–orbit coupling a gap in r²SCAN is usually too narrow, so it needn't be nearer the real one than the gap without."], "caution": "Some of these results are doubtful; see the notes after them.", "values": {"host_band_gap_eV": 2.04, "stable_charges": [0, -2], "further_charges_may_be_stable": true, "transition_levels": [{"charges": "0/-2", "above_valence_band_eV": 1.67, "below_conduction_band_eV": 0.37}]}, "structure": {"cell": {"a": 6.659, "b": 7.73, "c": 10.46}, "sites": [["Bi", "4a", 0.1232, 0.1961, 0.263], ["Cu", "4a", 0.0256, 0.5599, 0.5417], ["Cu", "4a", 0.0645, 0.1734, 0.5962], ["Cu", "4a", 0.1282, 0.3637, 0.9145], ["S", "4a", 0.0932, 0.8088, 0.4271], ["S", "4a", 0.1019, 0.8271, 0.0585], ["S", "4a", 0.118, 0.5514, 0.7491]], "relaxed_in": "r²SCAN", "starting_structure": "a measured one from the Crystallography Open Database"}, "ground_state": {"method": "r²SCAN", "program": "our DFT code", "energy_above_hull_meV_per_atom": 12, "magnetic_order": "none"}, "notes_on_the_results": {"notes": ["VASP then ran DD-RSH-CAM on three of the defect's structures and on the perfect cell, with the atoms held. Those are the states that were stable in r²SCAN or might become so, and the hybrid hasn't tested any other charge. The valence-band top is the perfect cell's highest level, moved by r²SCAN's step from its k-point to the true top, and the gap of 2.0 eV is DD-RSH-CAM's by our DFT code. These values leave out spin–orbit coupling, which narrows the ground state's gap by 0.38 eV. DD-RSH-CAM's share of exact exchange falls from 100% at short range to 10% at long range, which is the inverse of the crystal's electronic permittivity, and is half way between at 0.4 Å. In our tests DD-RSH-CAM gives Cu₂O its measured gap, but makes those of CuCl, CuBr and CuI 0.5 to 0.8 eV too wide.", "As the Fermi level rises through the gap, the defect's charge goes from 0 to −2. (0/−2) lies 1.67 eV above the valence-band top and 0.37 eV below the conduction-band bottom. It takes more than one electron at once (negative U), and there the charge −1 lies 0.53 eV higher. No positive state was found to be stable in the gap.", "Counting from the valence-band top, the study from r²SCAN's energies, in HSE06's gap of 1.7 eV, has (0/−1) at 1.29 eV; (−1/−2) at 1.34 eV. That puts (0/−1) 0.42 eV and (−1/−2) 0.37 eV below HSE06's conduction-band bottom. Not all of that study's levels are settled.", "At a charge of −2, it has 4 Cu at 2.36 to 2.45 Å and 2 Bi at 2.61 to 2.78 Å, and 3 S atoms have moved 0.8 Å away from it. At a charge of 0, it has 1 S at 2.05 Å and 1 Cu at 2.38 Å, and one S atom has moved 0.8 Å away from it.", "At a charge of −2, DD-RSH-CAM leaves a force of 0.9 eV/Å, net of any in the perfect cell, on an atom, so that state might gain up to some tenths of an eV by relaxing.", "At a charge of 0 and −2 at least one starting structure didn't settle, or rearranged the whole cell, and is left out. No run was made at a positive charge, since the search stops where PBEsol shows no level of the defect's own for more holes, so such a state isn't ruled out.", "The remaining notes are on the crystal's structure and ground state.", "The ground state's band edges weren't searched for again with spin–orbit coupling, so its gap with that may be too wide."], "on_the_method": {"known_error": "This sort of defect wasn't checked systematically, but donors' levels deeper than 0.1 eV were 0.4 eV from measured ones on average, and anion vacancies' 0.2 eV."}}, "run_times": {"this_property": ["Our DFT code, r²SCAN DFPT permittivity and Born charges with their ground state (28 atoms, 54 k-points, further k-points of its own for the field's response): 5.7 min on 16 vCPUs (Intel Xeon).", "Our DFT code, RPA@r²SCAN dielectric matrix at one q-point with its ground state (28 atoms, 2 k-points, 2,246 empty bands, 100 eV screening cutoff): 1.7 min on 16 vCPUs (AMD EPYC).", "Our DFT code, DD-RSH-CAM single point (28 atoms, 36 k-points): 6.9 min on 32 vCPUs (Intel Xeon).", "Our DFT code, DD-RSH-CAM's screened stand-in single point with band energies (28 atoms, 36 k-points, bands at 4 k-points): 12 min on 32 vCPUs (Intel Xeon).", "Our DFT code, r²SCAN single point (28 atoms, 24 k-points): 42 s on 4 vCPUs (AMD EPYC).", "Our DFT code, HSE06 single point with band energies (28 atoms, 36 k-points, bands at 4 k-points): 11 min on 32 vCPUs (Intel Xeon).", "Our DFT code, r²SCAN single point with band energies (28 atoms, 54 k-points, bands at 4 k-points): 18 s on 16 vCPUs (Intel Xeon).", "Our DFT code, r²SCAN DFPT Γ-point phonons, permittivity and Born charges with their ground state (28 atoms, 54 k-points, further k-points of its own for the field's response): 6.0 min on 16 vCPUs (AMD EPYC).", "pydefect, finite-size charge corrections, 8 runs: 2 to 4 s each on 4 vCPUs (AMD EPYC), summing to 21 s.", "Its runs, timed or not, include those on the perfect crystal, and the semilocal search for the defect's structures."]}}